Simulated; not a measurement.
{"formula": "CsPd2F5", "space_group": "Imma", "property": "phonon spectrum", "method": {"name": "harmonic phonons by finite displacements in r²SCAN", "program": "The DFT code for the forces and phonopy 4.13 for the interpolation, with our own scripts for the force constants and sums", "known_error": "In our tests of r²SCAN on magnetic insulators, mostly with a U, the highest optical frequency at Γ, without any longitudinal shift, was typically 1% from the measured one and at worst 35% (17 crystals), and the entropy, which lacks the spins' part, up to 22% too low (4)."}, "notes": ["The force constants are from frozen waves at 5 distinct wavevectors, on a superlattice that is at least 12 Å across.", "The LO–TO splitting is from Born charges and ε∞ found by perturbation theory with PBEsol+U, on the crystal as relaxed in PBEsol+U, with a U of 3.5 eV on Pd, so the longitudinal modes and the highest frequency are less sure than the rest.", "The optical frequencies at Γ are without the shift of the longitudinal modes.", "The sums over the modes are given whether or not the crystal survives to each temperature, and leave out anharmonicity, thermal expansion and the spins' part.", "An instability between the calculated wavevectors could be missed, as could a weak one to a uniform strain.", "The Debye temperature is that of a Debye spectrum with the same mean frequency, and can lie far from the usual one, which rests on the sound waves.", "The dispersion's lines are in the reciprocal axes of the conventional cell, and run from Γ up to the wave that doubles the primitive cell. A point with * is interpolated, which is least sure for the lowest branches, and can make a real mode imaginary. At ζ = 0 the longitudinal modes have their shift for that direction.", "Wavevectors q are in the reciprocal axes of the conventional cell.", "The remaining notes are on the crystal's structure and ground state.", "r²SCAN can choose the wrong magnetic order, or give one to a crystal that really has none."], "caution": "The crystal's structure or ground state is in some doubt; see the notes after the results.", "values": {"has_imaginary_modes": false, "highest_frequency_cm-1": 562, "optical_frequencies_at_gamma_cm-1": [44, 49, 61, 64, 66, 71, 79, 87, 89, 91, 92, 104, 122, 126, 126, 151, 154, 170, 179, 182, 187, 201, 217, 219, 220, 231, 241, 243, 246, 268, 280, 324, 330, 333, 337, 357, 367, 436, 475, 479, 506, 507, 510, 519, 520], "highest_longitudinal_frequency_at_gamma_cm-1": 562, "frequencies_at_zone_boundary_cm-1": {"q = (0, 0, 1)": [18, 22, 39, 40, 48, 57, 58, 70, 76, 84, 86, 86, 87, 105, 107, 117, 122, 129, 130, 138, 149, 175, 195, 197, 202, 204, 214, 225, 229, 268, 268, 287, 288, 292, 296, 302, 309, 317, 362, 367, 445, 460, 501, 502, 502, 511, 540, 556], "q = (1/2, 0, 1/2)": [37, 40, 45, 48, 52, 61, 63, 65, 71, 72, 75, 82, 88, 101, 107, 125, 128, 131, 136, 144, 171, 179, 187, 200, 205, 205, 217, 229, 233, 234, 262, 267, 276, 290, 301, 306, 336, 346, 359, 367, 451, 452, 490, 501, 514, 519, 525, 529], "q = (0, 1/2, 1/2)": [37, 38, 40, 49, 56, 59, 60, 67, 68, 74, 85, 87, 95, 96, 99, 103, 119, 126, 146, 153, 166, 170, 185, 197, 208, 212, 228, 233, 233, 234, 244, 260, 279, 290, 292, 313, 330, 335, 374, 378, 445, 473, 494, 502, 507, 511, 520, 553], "q = (1/2, 1/2, 0)": [39, 39, 47, 47, 54, 54, 67, 67, 81, 81, 88, 88, 91, 91, 103, 103, 115, 115, 159, 159, 166, 166, 191, 191, 211, 211, 231, 231, 237, 237, 248, 248, 282, 282, 302, 302, 340, 340, 376, 376, 452, 452, 496, 496, 517, 517, 528, 528]}, "dispersion_cm-1": {"(ζ, 0, 0)": {"ζ = 0": [0, 0, 0, 44, 49, 61, 64, 66, 79, 84, 87, 89, 91, 92, 104, 122, 126, 126, 151, 155, 170, 179, 182, 191, 201, 217, 219, 220, 233, 241, 243, 246, 268, 280, 324, 330, 337, 357, 364, 367, 436, 475, 479, 506, 507, 510, 520, 524], "ζ = 1/2*": [28, 38, 40, 45, 47, 63, 64, 65, 67, 79, 84, 86, 90, 91, 115, 124, 125, 133, 134, 146, 163, 180, 193, 193, 205, 208, 215, 230, 234, 243, 258, 260, 277, 279, 306, 313, 331, 351, 360, 367, 441, 467, 492, 504, 504, 505, 530, 534], "ζ = 1": [18, 22, 39, 40, 48, 57, 58, 70, 76, 84, 86, 86, 87, 105, 107, 117, 122, 129, 130, 138, 149, 175, 195, 197, 202, 204, 214, 225, 229, 268, 268, 287, 288, 292, 296, 302, 309, 317, 362, 367, 445, 460, 501, 502, 502, 511, 540, 556]}, "(0, ζ, 0)": {"ζ = 0": [0, 0, 0, 44, 49, 61, 64, 66, 71, 84, 87, 89, 91, 92, 105, 122, 126, 126, 154, 156, 170, 179, 182, 187, 201, 218, 219, 220, 231, 241, 243, 246, 268, 280, 324, 330, 333, 337, 357, 394, 436, 475, 479, 507, 510, 519, 520, 554], "ζ = 1/2*": [31, 35, 45, 48, 56, 62, 66, 66, 66, 72, 82, 86, 94, 96, 103, 110, 112, 138, 142, 151, 159, 166, 187, 197, 212, 213, 226, 231, 236, 243, 247, 259, 266, 272, 316, 321, 324, 329, 371, 386, 446, 458, 487, 509, 512, 515, 529, 544], "ζ = 1": [18, 22, 39, 40, 48, 57, 58, 70, 76, 84, 86, 86, 87, 105, 107, 117, 122, 129, 130, 138, 149, 175, 195, 197, 202, 204, 214, 225, 229, 268, 268, 287, 288, 292, 296, 302, 309, 317, 362, 367, 445, 460, 501, 502, 502, 511, 540, 556]}, "(0, 0, ζ)": {"ζ = 0": [0, 0, 0, 49, 56, 61, 64, 66, 71, 79, 88, 89, 91, 92, 104, 122, 126, 126, 151, 154, 170, 179, 187, 188, 201, 217, 219, 220, 231, 242, 243, 246, 275, 280, 328, 330, 333, 337, 357, 367, 436, 475, 479, 506, 510, 519, 520, 562], "ζ = 1/2*": [14, 26, 42, 45, 52, 62, 63, 65, 70, 78, 79, 88, 89, 92, 111, 121, 125, 128, 139, 141, 172, 174, 183, 196, 205, 209, 215, 228, 234, 249, 255, 258, 267, 294, 320, 321, 323, 324, 360, 367, 447, 455, 486, 512, 513, 514, 528, 558], "ζ = 1": [18, 22, 39, 40, 48, 57, 58, 70, 76, 84, 86, 86, 87, 105, 107, 117, 122, 129, 130, 138, 149, 175, 195, 197, 202, 204, 214, 225, 229, 268, 268, 287, 288, 292, 296, 302, 309, 317, 362, 367, 445, 460, 501, 502, 502, 511, 540, 556]}}, "density_of_states": {"bin_width_cm-1": 40, "percent_of_modes": [4, 17, 13, 8, 8, 11, 8, 6, 5, 4, 0, 4, 9, 4]}, "mean_frequency_cm-1": 225, "mean_frequency_by_element_cm-1": {"Cs": 60, "Pd": 174, "F": 279}, "debye_temperature_of_the_mean_frequency_K": 432, "widest_gap_cm-1": 42, "branch_groups": [{"branches": 40, "range_cm-1": [0, 394], "kinetic_energy_percent": {"F": 57, "Pd": 28, "Cs": 15}}, {"branches": 8, "range_cm-1": [436, 562], "kinetic_energy_percent": {"F": 88, "Pd": 12}}], "zero_point_energy_meV_per_atom": 41.9, "vibrational_free_energy_meV_per_atom": {"50 K": 41, "100 K": 37, "200 K": 18, "298 K": -10, "600 K": -136, "1000 K": -362}, "vibrational_entropy_J_per_K_mol_atoms": {"50 K": 4.8, "100 K": 11.8, "200 K": 23.2, "298 K": 31.5, "600 K": 47.7, "1000 K": 60.2}, "isochoric_heat_capacity_J_per_K_mol_atoms": {"50 K": 7.2, "100 K": 13.2, "200 K": 19.4, "298 K": 22.0, "600 K": 24.1, "1000 K": 24.6}, "isochoric_specific_heat_at_298_K_J_per_g_K": 0.398, "mean_on_site_force_constant_N_per_m": {"Cs": 33, "Pd": 300, "F": 111}, "rms_displacement_along_one_axis_at_298_K_Å": {"Cs": 0.155, "Pd": 0.108, "F": 0.151}, "rms_displacement_along_one_axis_at_0_K_Å": {"Cs": 0.05, "Pd": 0.039, "F": 0.07}, "rms_displacement_by_axis_at_298_K_Å": {"Cs": {"a": 0.147, "b": 0.127, "c": 0.186}, "Pd": {"a": 0.119, "b": 0.095, "c": 0.107}, "F": {"a": 0.158, "b": 0.139, "c": 0.154}}}, "structure": {"cell": {"a": 6.47, "b": 7.925, "c": 10.732}, "sites": [["Cs", "4e", 0, 0.25, 0.6105], ["Pd", "4a", 0, 0, 0], ["Pd", "4c", 0.25, 0.25, 0.25], ["F", "4e", 0, 0.25, 0.9174], ["F", "16j", 0.2542, 0.0736, 0.1204]], "relaxed_in": "r²SCAN", "starting_structure": "a measured one from the Crystallography Open Database"}, "ground_state": {"method": "r²SCAN", "program": "dft", "energy_above_hull_meV_per_atom": 0, "magnetic_order": "antiferromagnetic"}, "notes_on_the_results": {"notes": ["The zone's boundary is listed only where a wave doubles the cell. The softest mode there has 40% of its kinetic energy on F, 34% on Cs and 26% on Pd. F moves furthest.", "The forces are those of its calculated antiferromagnetic order at 0 K.", "The remaining notes are on the crystal's structure and ground state.", "Without a U, the gap in r²SCAN of a compound with moments on an open d shell can be several times too narrow."]}, "run_times": {"this_property": ["r²SCAN single point, 69 runs (spin-polarised): from 31 s (16 atoms, 256 k-points) to 2.5 min (32 atoms, 128 k-points) on 16 vCPUs, summing to 1.9 h.", "PBEsol+U single point, 4 runs (16 atoms, spin-polarised): from 10 s (3×3×3 k-mesh, light settings) to 15 s (45 k-points) on 4 vCPUs, summing to 50 s.", "PBEsol+U single point (16 atoms, 144 k-points, spin-polarised): 17 s on 16 vCPUs (AMD EPYC).", "PBEsol+U search for the lowest filling of the orbitals, 2 runs (16 atoms, 16 k-points, spin-polarised, light settings): 9 to 11 s each on 4 vCPUs (AMD EPYC).", "PBEsol+U relaxation (16 atoms, 45 k-points, spin-polarised, 5 steps): 14 s on 16 vCPUs (AMD EPYC).", "PBEsol+U single point with band energies, 3 runs (16 atoms, 144 k-points, spin-polarised): from 17 s (bands at 42 k-points) to 20 s (bands at 30 k-points) on 16 vCPUs (AMD EPYC), summing to 55 s.", "PBEsol+U DFPT permittivity and Born charges with their ground state (16 atoms, 72 k-points, further k-points of its own for the field's response, spin-polarised): 49 s on 16 vCPUs (AMD EPYC).", "phonopy, phonon spectrum and thermal properties from given force constants (16 atoms): 5 s on 4 vCPUs (AMD EPYC).", "phonopy, phonon density of states from given force constants (16 atoms): 3 s on 4 vCPUs (AMD EPYC).", "phonopy, phonon dispersion from given force constants (16 atoms): 1 s on 4 vCPUs (AMD EPYC).", "Together these used 31 vCPU-hours."]}}